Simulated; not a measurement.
{"formula": "CaCuScS3", "space_group": "Pnma", "property": "relaxed structure and formation energy", "method": {"name": "r²SCAN", "program": "dft", "known_error": "On compounds other than oxides and halides in our tests, it missed measured formation enthalpies by 0.06 eV per atom and volumes by 1.6% on average. Its competing phases and elements may have used any of our builds. Put on one zero, their energies agreed within 0.13 meV per atom in nine of ten, but about one magnetic run in fifty ended in another state."}, "notes": ["The hull is built from a list of measured and predicted phases of these elements, in the same method. Most of those were relaxed by a learned potential and then loosely by DFT, which in a few left the potential's cell as it was.", "In our tests the cohesive energies of 22 transition metals missed by 0.4 eV per atom on average, and a compound carries its elements' errors in proportion.", "A label such as S1 counts that element's sites, in the structure's order.", "r²SCAN puts Cu's and Ag's filled d levels too high, so such a compound's gap is typically 0.6 to 1.1 eV too narrow, and can close."], "structure": {"cell": {"a": 8.802, "b": 3.783, "c": 13.865}, "sites": [["Ca", "4c", 0.0541, 0.25, 0.19], ["Cu", "4c", 0.1354, 0.25, 0.6391], ["Sc", "4c", 0.3131, 0.25, 0.9614], ["S", "4c", 0.0078, 0.25, 0.3947], ["S", "4c", 0.1862, 0.25, 0.7984], ["S", "4c", 0.3423, 0.25, 0.5415]], "relaxed_in": "r²SCAN", "before_relaxation": {"source": "a calculated one from the Open Quantum Materials Database", "space_group": "Pnma", "cell": {"a": 8.529, "b": 3.792, "c": 14.152}, "sites": [["Ca", "4c", 0.0731, 0.25, 0.2008], ["Cu", "4c", 0.1306, 0.25, 0.6389], ["Sc", "4c", 0.3036, 0.25, 0.9637], ["S", "4c", 0.0122, 0.25, 0.3986], ["S", "4c", 0.1826, 0.25, 0.797], ["S", "4c", 0.3491, 0.25, 0.5458]]}}, "values": {"formation_energy_eV_per_atom": -1.762, "energy_above_hull_meV_per_atom": 54, "cohesive_energy_eV_per_atom": 4.91, "band_gap_eV": 1.28, "gap_is_direct": true, "least_direct_gap_eV": 1.28, "density_g_per_cm3": 3.52, "volume_Å3_per_atom": 19.24, "magnetic_order": "none", "dimensions_of_bonding": 3, "is_polar": false, "nearest_neighbours_Å": {"Cu–S": 2.25, "Sc–S": 2.52, "Ca–S": 2.84}, "neighbours": {"Ca": "7 S (5 at 2.84 to 2.94 and 2 at 3.33 Å) [1 more S at 3.71 Å]", "Cu": "4 S (1 at 2.25, 1 at 2.27 and 2 at 2.32 Å) and 3 Sc (2 at 3.14 and 1 at 3.16 Å) [CuS₄ tetrahedron, angles 108 to 115°]", "Sc": "6 S (1 at 2.52, 2 at 2.59 and 3 at 2.63 Å) and 3 Cu (2 at 3.14 and 1 at 3.16 Å) [ScS₆ octahedron, angles 83 to 99°]", "S1": "2 Cu at 2.32 Å (109° apart), 3 Sc at 2.63 Å and 1 Ca at 2.87 Å", "S2": "1 Cu at 2.25 Å, 1 Sc at 2.52 Å (Cu–S–Sc 165°) and 4 Ca (2 at 2.84 and 2 at 3.33 Å)", "S3": "1 Cu at 2.27 Å, 2 Sc at 2.59 Å and 2 Ca at 2.94 Å"}, "shortest_distances_of_other_pairs_Å": {"Ca–Cu": 3.4, "Ca–Ca": 3.78, "Cu–Cu": 3.78, "Sc–Sc": 3.78, "Ca–Sc": 3.9}, "lowest_mixture_of_other_formulas": [{"formula": "CuScS2", "space_group": "P3m1", "share_of_atoms": 0.667, "formation_energy_eV_per_atom": -1.493, "structure_is_from": "the Materials Project"}, {"formula": "CaS", "space_group": "Fm-3m", "share_of_atoms": 0.333, "formation_energy_eV_per_atom": -2.461, "structure_is_from": "the Materials Project"}], "energy_above_that_mixture_meV_per_atom": 54}, "notes_on_the_results": {"notes": ["DFT reaches this structure both by itself and after a learned potential has taken the relaxation's first steps. No distortion of lower symmetry was looked for, except any that an order of spins or orbitals brings, so the crystal may be unstable against one.", "Through its 7 S, Ca shares faces with 2 Ca, edges with 2 Ca, 4 Cu and 3 Sc, and corners with 4 Ca and 5 Sc. Through its 4 S, Cu shares edges with 4 Ca and 3 Sc, and corners with 2 Cu (Cu–S–Cu 109°) and 3 Sc. Through its 6 S, Sc shares edges with 3 Ca, 3 Cu and 4 Sc, and corners with 5 Ca and 3 Cu.", "The formation energy is relative to fcc Ca, fcc Cu, hcp Sc (ferromagnetic in r²SCAN, unlike the real metal; the moments lower that metal by about 40 meV per Sc atom) and orthorhombic S₈.", "Another structure of this formula, one from OQMD in space group Pnma too but with its atoms arranged differently, lies 54 meV per atom below the crystal. That structure has a formation energy of −1.815 eV per atom and 19.0 Å³ per atom, and is listed with 24 atoms in its primitive cell. On its own mesh of k-points, that structure's gap is 1.1 eV in r²SCAN.", "No moments survive from a start with parallel spins.", "The band gap is direct, at Γ."]}, "run_times": {"relaxation_and_ground_state": ["The learned potential PET-MAD, first guess at the structure, which DFT may not use (24 atoms): 13 s on 4 vCPUs (AMD EPYC).", "r²SCAN single point, 2 runs (24 atoms, 20 k-points, spin-polarised): 35 to 37 s each on 4 vCPUs (Intel Xeon).", "r²SCAN single point (24 atoms, 84 k-points): 16 s on 16 vCPUs (Intel Xeon).", "r²SCAN relaxation (24 atoms, 20 k-points, 6 steps): 11 s on 16 vCPUs (AMD EPYC).", "r²SCAN relaxation (24 atoms, 16 k-points, 5 steps): 23 s on 4 vCPUs (Intel Xeon).", "r²SCAN single point with band energies (24 atoms, 20 k-points, bands at 92 k-points): 27 s on 16 vCPUs (Intel Xeon).", "r²SCAN single point with band energies (24 atoms, 20 k-points, bands at 7 k-points): 18 s on 4 vCPUs (Intel Xeon).", "Together these used 23 vCPU-minutes."]}}